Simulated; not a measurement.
{"formula": "CsPu2Cl7", "space_group": "Cmmm", "property": "relaxed structure and formation energy", "method": {"name": "r²SCAN+rVV10", "program": "dft", "known_error": "On compounds of Pa to Cm in our tests, with or without rVV10, it missed over 50 measured formation enthalpies by 0.07 to 0.08 eV per atom and 147 volumes by 2.2% on average."}, "notes": ["A learned potential took the relaxation's first steps, and DFT finished it. No distortion of lower symmetry was looked for, except any that an order of spins or orbitals brings, so the crystal may be unstable against one.", "The values with spin–orbit coupling rest on a further run, with no atom moved and the spins started along c. All the others leave it out. With Pa to Cm we haven't tested the coupling's effect on the formation energy against measurement, and it can differ much between functionals and between programs.", "The hull is built from a list of measured and predicted phases of these elements, in the same method. Most of those were relaxed by a learned potential and then loosely by DFT, which in a few left the potential's cell as it was.", "In our tests the cohesive energies of Th to Cm missed by up to 1 eV per atom.", "The density takes Pu's mass number as 244.", "A label such as Cl1 counts that element's sites, in the structure's order.", "The formation energy is relative to bcc Cs, distorted δ-Pu (not its usual form, antiferromagnetic in r²SCAN+rVV10, unlike the real metal) and Cl₂ molecules.", "Our list of phases has no other structure of this formula, so none was compared.", "A partly filled 5f shell has several states in r²SCAN, and a calculation can end in one that is up to 0.1 eV per atom above the lowest, with another gap and another ranking of the magnetic orders.", "The moments on plutonium are the spins alone, without the orbital moment, which opposes the spin and is usually as large or larger. The real moments on plutonium, and their order, may be quite different, or they may vanish. With five 5f electrons plutonium's real moment is about 1 μB at most, and with six it is zero, so a larger spin here doesn't mean a larger real moment.", "Plutonium has no stable isotope, so this crystal is radioactive.", "Its gap is called direct or indirect in the zone of the magnetic cell, which is twice as large as the crystal's primitive cell and folds its bands. r²SCAN puts the filled 5f levels of plutonium too high and the empty ones too low, so the real gap may be much wider than r²SCAN's, as it was by 1.5 to 2 eV in our tests of three dioxides.", "With spin–orbit coupling a gap in r²SCAN+rVV10 is usually too narrow, so it needn't be nearer the real one than the gap without.", "r²SCAN+rVV10 can choose the wrong magnetic order, or give one to a crystal that really has none."], "structure": {"cell": {"a": 8.64, "b": 13.964, "c": 5.41}, "sites": [["Cs", "2a", 0, 0, 0], ["Pu", "4j", 0, 0.3039, 0.5], ["Cl", "2c", 0.5, 0, 0.5], ["Cl", "4i", 0, 0.2907, 0], ["Cl", "8q", 0.1874, 0.1389, 0.5]], "relaxed_in": "r²SCAN+rVV10", "before_relaxation": {"source": "a calculated one from the Open Quantum Materials Database", "space_group": "Cmmm", "cell": {"a": 8.598, "b": 14.027, "c": 5.387}, "sites": [["Cs", "2a", 0, 0, 0], ["Pu", "4j", 0, 0.3057, 0.5], ["Cl", "2c", 0.5, 0, 0.5], ["Cl", "4i", 0, 0.2991, 0], ["Cl", "8q", 0.1865, 0.1402, 0.5]]}}, "values": {"formation_energy_eV_per_atom": -2.464, "energy_above_hull_meV_per_atom": 31, "cohesive_energy_eV_per_atom": 4.2, "band_gap_eV": 0.96, "gap_is_direct": false, "least_direct_gap_eV": 0.97, "density_g_per_cm3": 4.42, "volume_Å3_per_atom": 32.63, "magnetic_order": "antiferromagnetic", "kind_of_order_is_decided_in_this_method": true, "net_moment_μB_per_formula_unit": 0.0, "formation_energy_with_spin_orbit_eV_per_atom": -2.443, "band_gap_with_spin_orbit_eV": 0.67, "dimensions_of_bonding": 3, "is_polar": false, "nearest_neighbours_Å": {"Pu–Cl": 2.71, "Cs–Cl": 3.7}, "neighbours": {"Cs": "10 Cl (8 at 3.70 and 2 at 4.06 Å)", "Pu": "7 Cl (2 at 2.71, 1 at 2.74 and 4 at 2.82 Å) [PuCl₇ pentagonal bipyramid]", "Cl1": "2 Pu at 2.74 Å (180° apart)", "Cl2": "2 Pu at 2.71 Å (172° apart) and 1 Cs at 4.06 Å", "Cl3": "2 Pu at 2.82 Å (109° apart) and 2 Cs at 3.70 Å"}, "lowest_mixture_of_other_formulas": [{"formula": "PuCl3", "space_group": "P6_3/m", "share_of_atoms": 0.667, "formation_energy_eV_per_atom": -2.514, "structure_is_from": "the Materials Project"}, {"formula": "Cs3PuCl6", "space_group": "C2/c", "share_of_atoms": 0.333, "formation_energy_eV_per_atom": -2.456, "structure_is_by_analogy": true}], "energy_above_that_mixture_meV_per_atom": 31}, "measured": ["Measured on CsPu2Cl7 (phase not stated): formation enthalpy -2399.4 kJ/mol (single crystal, 298.15 K, derived from reaction data)."], "notes_on_the_results": {"notes": ["Through its 7 Cl, Pu shares edges with 2 Pu, and corners with 3 Pu. That count leaves out Cs.", "The relaxed crystal is itself among the listed phases, one from OQMD."]}, "run_times": {"relaxation_and_ground_state": ["The learned potential PET-OMat, first guess at the structure, which DFT may not use (10 atoms): 8 s on 4 vCPUs (AMD EPYC).", "r²SCAN+rVV10 single point, 8 runs (10 atoms, spin-polarised): from 19 s (54 k-points, light settings) to 71 s (45 k-points, light settings) on 4 vCPUs, summing to 5.5 min.", "r²SCAN+rVV10 single point, 13 runs (spin-polarised): from 15 s (20 atoms, 3×3×3 k-mesh, light settings) to 2.0 min (20 atoms, 24 k-points, light settings) on 16 vCPUs, summing to 11 min.", "r²SCAN+rVV10 relaxation, 4 runs (spin-polarised): from 66 s (20 atoms, 16 k-points, 3 steps) to 1.9 min (20 atoms, 30 k-points, 4 steps) on 16 vCPUs, summing to 6.1 min.", "r²SCAN+rVV10 single point with band energies, 3 runs (20 atoms, spin-polarised): from 42 s (3×3×3 k-mesh, bands at 9 k-points) to 2.4 min (60 k-points, bands at 57 k-points) on 16 vCPUs (Intel Xeon), summing to 4.5 min.", "r²SCAN+rVV10+SOC single point with band energies, 2 runs (20 atoms, 3×3×3 k-mesh): 10 min (bands at 9 k-points) and 32 min (with a search for the band edges over many further k-points) on 16 vCPUs (Intel Xeon).", "Together these used 17 vCPU-hours."]}}